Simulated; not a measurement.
{"formula": "Y2Au4Ga3Al", "space_group": "P-4m2", "property": "Bader charges", "method": {"name": "r²SCAN, with Bader's analysis of the density", "program": "our DFT code", "known_error": "In our tests on over 100 crystals, our DFT code's and VASP's mean charges of an element differed by 0.01 e in the median, and by about 0.3 e at most, in perchlorates, where our DFT code's match a calculation with all the electrons."}, "notes": ["Sites are numbered by element in the order of the structure's list, and are given only where an element's atoms differ by 0.05 e or more.", "A Bader charge is not an oxidation state: in a salt it's usually smaller, and in an alloy it also counts how the atoms share the space.", "Our own script averages the atoms' charges, and gives any maximum of the density on a bond between two like atoms of a non-metal or metalloid to those atoms.", "Electrons between the atoms, as in an electride, count as an atom's unless the density has a maximum there.", "The values leave out spin–orbit coupling."], "values": {"mean_charges_e": {"Y": 1.8, "Au": -1.54, "Ga": 0.28, "Al": 1.72}, "charges_of_unlike_sites_e": {"Au1": -0.94, "Au2": -0.94, "Au3": -2.14, "Ga1": 0.33, "Ga2": 0.26}, "mean_basin_volumes_Å3": {"Y": 16.6, "Au": 26.8, "Ga": 15.5, "Al": 8.5}}, "structure": {"cell": {"a": 4.277, "c": 10.676}, "sites": [["Y", "2g", 0, 0.5, 0.2454], ["Au", "1a", 0, 0, 0], ["Au", "1b", 0.5, 0.5, 0], ["Au", "2g", 0, 0.5, 0.6336], ["Ga", "1c", 0.5, 0.5, 0.5], ["Ga", "2g", 0, 0.5, 0.8643], ["Al", "1d", 0, 0, 0.5]], "relaxed_in": "r²SCAN", "starting_structure": "a calculated one from the Alexandria database"}, "ground_state": {"method": "r²SCAN", "program": "our DFT code", "energy_above_hull_meV_per_atom": 1, "magnetic_order": "none"}, "run_times": {"this_property": ["Our DFT code, r²SCAN single point with Bader charges (10 atoms, 432 k-points): 37 s on 4 vCPUs (AMD EPYC)."]}}